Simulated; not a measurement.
{"series": "Loss of OiPr from MCp2(OiPr)2 as a radical, in the gas", "what_changes": "the central atom, M", "about": "These values are gathered from the members' own records, and the series may have further members that aren't given here. A pair of members is compared in the methods that have both. The methods disagree on it if two put it in opposite orders, each by more than any stated margin, and it's otherwise too close to tell if one is within that margin. Signs are counted likewise. A percentage is null where the mean size is within the margin. Agreement between methods doesn't show that they're right.", "quantities": [{"quantity": "the reaction's enthalpy at 298 K, in kJ/mol", "methods_and_checks": ["Single points, in Gaussian bases, on PBE0-D3(BJ) structures, with shared vibrational and spin–orbit terms. CCSD(T) is in a triple-zeta basis, with MP2's correction to quadruple zeta. A member may never have been made. The check that follows covers only the members that are marked as within it. On 30 measured transition metals' bond enthalpies (nearly all to F, Cl or methyl, and none of them to Zr or Hf), ωB97M-V is off by a mean of 18 kJ/mol (4.8%), and passes the marks that were set beforehand."], "members": [{"member": "TiCp2(OiPr)2", "ωB97M-V": 263.4, "PBE0-D3(BJ)": 262.3, "r²SCAN-D4": 287.5, "ωB97M(2)": 298.7}, {"member": "ZrCp2(OiPr)2", "ωB97M-V": 402.8, "PBE0-D3(BJ)": 383.3, "r²SCAN-D4": 385.6, "ωB97M(2)": 409.5}, {"member": "HfCp2(OiPr)2", "ωB97M-V": 429.9, "PBE0-D3(BJ)": 406.7, "r²SCAN-D4": 407.1, "ωB97M(2)": 434.6}], "agreement": {"margin": 4.0, "all methods": {"on_each_member's_sign": {"agree": 3, "disagree": 0}, "on_each_pair's_order": {"agree": 3, "disagree": 0}}, "PBE0-D3(BJ) against ωB97M-V": {"on_each_member's_sign": {"agree": 3, "disagree": 0}, "on_each_pair's_order": {"agree": 3, "disagree": 0}, "mean_difference": -14.6, "mean_absolute_difference_as_percent_of_the_mean_size": 4.0, "mean_absolute_difference_in_changes_between_members_as_percent_of_their_mean_size": 13.3}, "r²SCAN-D4 against ωB97M-V": {"on_each_member's_sign": {"agree": 3, "disagree": 0}, "on_each_pair's_order": {"agree": 3, "disagree": 0}, "mean_difference": -5.3, "mean_absolute_difference_as_percent_of_the_mean_size": 5.8, "mean_absolute_difference_in_changes_between_members_as_percent_of_their_mean_size": 28.2}, "ωB97M(2) against ωB97M-V": {"on_each_member's_sign": {"agree": 3, "disagree": 0}, "on_each_pair's_order": {"agree": 3, "disagree": 0}, "mean_difference": 15.6, "mean_absolute_difference_as_percent_of_the_mean_size": 4.3, "mean_absolute_difference_in_changes_between_members_as_percent_of_their_mean_size": 18.4}}}, {"quantity": "the length of the bond that breaks, in Å", "methods_and_checks": ["Relaxed in PBE0-D3(BJ), in the DFT code. On 33 measured gas-phase bond lengths, PBE0-D3(BJ) is off by a mean of 0.009 Å (0.5%), and passes the marks that were set beforehand."], "members": [{"member": "TiCp2(OiPr)2", "PBE0-D3(BJ)": 1.844}, {"member": "ZrCp2(OiPr)2", "PBE0-D3(BJ)": 1.955}, {"member": "HfCp2(OiPr)2", "PBE0-D3(BJ)": 1.95}]}]}